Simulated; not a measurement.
{"material": "Zr(0001) on VB(111) (CrB structure)", "family": "metal films on borides", "design": {"metal": "Zr(0001)", "substrate": "VB(111)"}, "interface": "Zr(0001) on VB(111) (CrB structure)", "metal_structure": "hcp", "model": "A clean film on a clean face, at 0 K. It is strained to a common cell with at least six of its atoms to a layer, and never to a smaller one or a multiple of that, even where the two lattices match, so it usually meets the face at many different sites. The work of adhesion is the work to part them, or twice the metal's surface energy if that is less. The contact angle follows from it by the Young–Dupré equation.", "method": "r²SCAN+rVV10 with PAW at 450 eV, in the DFT code. The learned potential PET-MAD searched for the face's reconstruction and the film's placing, and DFT relaxed the lowest that it found, with the ceramic's lower half held and the film's outer layers rigid. There is no dipole correction. Each material's crystal and surface energy, and an insulator's band edges, were calculated once beforehand, and aren't among this design's timed runs.", "check_against_measurements": {"summary": "The work of adhesion was compared with published wetting, mostly read at second hand (Samsonov 1973, Passerone 2006 and 2007, and others). Nearly all is of liquid drops, whose works were divided by 0.78, the median ratio of the liquids' measured tensions to the calculated surface energies. On 18 pairs, changes were 1.21 J/m² off, against 1.36 for predicting none. All 18 were calculated to wet fully, though 13 were measured at over 90°, perhaps on oxidised faces. Each value is then twice the metal's surface energy, whatever the substrate. With one disputed pair, Cu on TiB₂, the method is no better than predicting no change. The height is unchecked. Those pairs are all on TiB₂, ZrB₂ and HfB₂, so the other borides are unchecked, as are films of Sb, Bi and compounds.", "properties": {"work of adhesion": {"bar": "missed, with an error in a change of 1.21 J/m² where at most 0.45 was allowed, and 55% of signs right where 80% were needed", "least_change_taken_as_resolved": "1.3 J/m²"}}}, "work_of_adhesion_J_per_m2": 3.9, "work_to_part_J_per_m2": 4.49, "work_to_part_before_sides_relax_J_per_m2": 5.01, "work_to_part_by_PET_MAD_J_per_m2": 4.09, "given_back_as_sides_relax_J_per_m2": {"film": 0.34, "ceramic": 0.18}, "contact_angle_degrees": 0, "metal_surface_energy_J_per_m2": 1.95, "ceramic_surface_energy_mean_of_both_faces_J_per_m2": 3.82, "first_layer_above_highest_ceramic_atom_angstrom": 1.87, "first_layer_to_nearest_ceramic_atom": {"Zr–B": {"least_angstrom": 2.31, "mean_angstrom": 2.51, "film_atoms": 8, "film_atoms_near_the_least": 6, "near_means_within_angstrom": 0.35}, "Zr–V": {"least_angstrom": 2.55, "mean_angstrom": 2.79, "film_atoms": 8, "film_atoms_near_the_least": 5, "near_means_within_angstrom": 0.35}}, "in_the_top_angstrom_of_a_cell_of_the_bare_face": "2 B and 2 V", "area_angstrom2": 69.9, "film_principal_strains": [0.0347, -0.0671], "angle_as_laid_between_film_shortest_in_plane_bond_and_face_shortest_repeat_degrees": 19.5, "k_mesh": [3, 3, 1], "crystals": ["VB is indexed in Cmcm, with a = 3.025 Å, b = 7.993 Å, c = 2.954 Å, as DFT relaxed it. It started from the Crystallography Open Database's entry 2107291, which PET-MAD relaxed first."], "structure_relaxed_by_PET_MAD": {"cell_angstrom": [[-2.141, -8.181, 0.0], [7.476, -4.091, 0.0], [0.0, 0.0, 29.774]], "elements": ["B", "B", "B", "B", "V", "V", "V", "V", "V", "V", "V", "V", "B", "B", "B", "B", "B", "B", "B", "B", "V", "V", "V", "V", "V", "V", "V", "V", "B", "B", "B", "B", "B", "B", "B", "B", "V", "V", "V", "V", "V", "V", "V", "V", "B", "B", "B", "B", "B", "B", "B", "B", "V", "V", "V", "V", "V", "V", "V", "V", "B", "B", "B", "B", "B", "B", "B", "B", "V", "V", "V", "V", "V", "V", "V", "V", "B", "B", "B", "B", "Zr", "Zr", "Zr", "Zr", "Zr", "Zr", "Zr", "Zr", "Zr", "Zr", "Zr", "Zr", "Zr", "Zr", "Zr", "Zr", "Zr", "Zr", "Zr", "Zr", "Zr", "Zr", "Zr", "Zr", "Zr", "Zr", "Zr", "Zr", "Zr", "Zr", "Zr", "Zr"], "positions_angstrom": [[-1.04, -4.562, 5.5], [0.031, -0.472, 5.5], [3.233, -4.562, 5.5], [2.163, -8.653, 5.5], [2.108, -6.495, 5.672], [3.179, -2.404, 5.672], [6.382, -6.495, 5.672], [5.311, -10.585, 5.672], [0.04, -8.119, 6.098], [1.111, -4.029, 6.098], [4.313, -8.119, 6.098], [5.384, -4.029, 6.098], [-0.072, -5.905, 6.079], [0.999, -1.814, 6.079], [4.201, -5.905, 6.079], [3.131, -9.995, 6.079], [-0.992, -6.721, 7.49], [0.078, -2.63, 7.49], [3.281, -6.721, 7.49], [4.352, -2.63, 7.49], [-1.103, -4.514, 7.68], [-0.032, -0.424, 7.68], [3.17, -4.514, 7.68], [2.1, -8.605, 7.68], [1.102, -6.159, 8.067], [2.173, -2.068, 8.067], [5.376, -6.159, 8.067], [4.305, -10.249, 8.067], [-0.067, -8.035, 8.267], [1.004, -3.944, 8.267], [4.206, -8.035, 8.267], [5.277, -3.944, 8.267], [0.066, -4.767, 9.541], [1.136, -0.676, 9.541], [4.339, -4.767, 9.541], [3.268, -8.857, 9.541], [-1.104, -6.646, 9.714], [-0.034, -2.555, 9.714], [3.169, -6.646, 9.714], [4.24, -2.555, 9.714], [2.172, -4.197, 10.13], [1.1, -8.28, 10.139], [6.454, -4.204, 10.133], [5.38, -8.292, 10.136], [1.0, -6.08, 10.309], [2.067, -1.985, 10.292], [5.282, -6.086, 10.3], [4.219, -10.174, 10.298], [0.056, -6.894, 11.623], [1.131, -2.799, 11.589], [4.338, -6.907, 11.582], [3.278, -11.004, 11.56], [-0.029, -4.687, 11.784], [1.044, -0.596, 11.792], [4.244, -4.699, 11.752], [3.186, -8.784, 11.768], [2.17, -6.322, 12.195], [3.251, -2.224, 12.138], [6.436, -6.334, 12.211], [5.364, -10.431, 12.228], [2.067, -4.109, 12.34], [0.994, -8.202, 12.362], [6.356, -4.155, 12.348], [5.269, -8.223, 12.359], [1.167, -4.933, 13.69], [0.097, -9.052, 13.708], [5.394, -4.965, 13.679], [4.347, -9.038, 13.771], [0.016, -6.842, 13.906], [1.034, -2.716, 13.806], [4.207, -6.835, 13.764], [3.178, -10.962, 13.673], [-0.976, -4.408, 14.126], [-0.001, -0.288, 14.266], [3.222, -4.312, 14.127], [2.206, -8.47, 14.156], [2.136, -6.212, 14.402], [3.277, -2.18, 14.262], [6.286, -6.29, 14.474], [5.258, -10.33, 14.508], [7.748, -13.649, 16.251], [9.99, -17.328, 16.146], [5.142, -14.131, 16.729], [7.624, -19.525, 16.628], [10.407, -20.4, 16.256], [6.422, -16.869, 16.145], [8.513, -22.692, 16.285], [4.146, -19.169, 16.651], [6.823, -12.898, 19.194], [8.19, -15.929, 18.765], [11.294, -16.325, 18.998], [6.35, -18.473, 19.112], [9.567, -18.855, 19.016], [5.112, -15.592, 19.183], [7.716, -21.553, 19.093], [10.668, -21.927, 19.143], [8.072, -14.074, 21.705], [9.406, -17.142, 21.705], [5.001, -13.563, 21.705], [7.668, -19.698, 21.705], [10.739, -20.21, 21.705], [6.334, -16.631, 21.705], [9.002, -22.766, 21.705], [4.597, -19.187, 21.705], [6.604, -12.881, 24.274], [7.937, -15.949, 24.274], [11.008, -16.46, 24.274], [6.2, -18.505, 24.274], [9.271, -19.017, 24.274], [4.866, -15.438, 24.274], [7.534, -21.573, 24.274], [10.605, -22.085, 24.274]]}, "structure_relaxed_by_DFT": {"cell_angstrom": [[-2.141, -8.181, 0.0], [7.476, -4.091, 0.0], [0.0, 0.0, 29.774]], "elements": ["B", "B", "B", "B", "V", "V", "V", "V", "V", "V", "V", "V", "B", "B", "B", "B", "B", "B", "B", "B", "V", "V", "V", "V", "V", "V", "V", "V", "B", "B", "B", "B", "B", "B", "B", "B", "V", "V", "V", "V", "V", "V", "V", "V", "B", "B", "B", "B", "B", "B", "B", "B", "V", "V", "V", "V", "V", "V", "V", "V", "B", "B", "B", "B", "B", "B", "B", "B", "V", "V", "V", "V", "V", "V", "V", "V", "B", "B", "B", "B", "Zr", "Zr", "Zr", "Zr", "Zr", "Zr", "Zr", "Zr", "Zr", "Zr", "Zr", "Zr", "Zr", "Zr", "Zr", "Zr", "Zr", "Zr", "Zr", "Zr", "Zr", "Zr", "Zr", "Zr", "Zr", "Zr", "Zr", "Zr", "Zr", "Zr", "Zr", "Zr"], "positions_angstrom": [[-1.04, -4.562, 5.5], [0.031, -0.472, 5.5], [3.233, -4.562, 5.5], [2.163, -8.653, 5.5], [2.108, -6.495, 5.672], [3.179, -2.404, 5.672], [6.382, -6.495, 5.672], [5.311, -10.585, 5.672], [0.04, -8.119, 6.098], [1.111, -4.029, 6.098], [4.313, -8.119, 6.098], [5.384, -4.029, 6.098], [-0.072, -5.905, 6.079], [0.999, -1.814, 6.079], [4.201, -5.905, 6.079], [3.131, -9.995, 6.079], [-0.992, -6.721, 7.49], [0.078, -2.63, 7.49], [3.281, -6.721, 7.49], [4.352, -2.63, 7.49], [-1.103, -4.514, 7.68], [-0.032, -0.424, 7.68], [3.17, -4.514, 7.68], [2.1, -8.605, 7.68], [1.102, -6.159, 8.067], [2.173, -2.068, 8.067], [5.376, -6.159, 8.067], [4.305, -10.249, 8.067], [-0.067, -8.035, 8.267], [1.004, -3.944, 8.267], [4.206, -8.035, 8.267], [5.277, -3.944, 8.267], [0.066, -4.767, 9.541], [1.136, -0.676, 9.541], [4.339, -4.767, 9.541], [3.268, -8.857, 9.541], [-1.104, -6.646, 9.714], [-0.034, -2.555, 9.714], [3.169, -6.646, 9.714], [4.24, -2.555, 9.714], [2.172, -4.192, 10.118], [1.101, -8.274, 10.136], [6.453, -4.198, 10.126], [5.382, -8.286, 10.123], [0.999, -6.074, 10.313], [2.066, -1.98, 10.294], [5.282, -6.08, 10.299], [4.219, -10.168, 10.301], [0.06, -6.89, 11.624], [1.132, -2.798, 11.582], [4.341, -6.905, 11.573], [3.281, -11.0, 11.554], [-0.029, -4.685, 11.782], [1.046, -0.594, 11.787], [4.244, -4.695, 11.75], [3.183, -8.78, 11.767], [2.177, -6.317, 12.174], [3.251, -2.218, 12.131], [6.437, -6.322, 12.181], [5.363, -10.427, 12.198], [2.066, -4.104, 12.321], [0.999, -8.196, 12.356], [6.358, -4.142, 12.341], [5.271, -8.216, 12.34], [1.181, -4.926, 13.683], [0.096, -9.037, 13.718], [5.409, -4.955, 13.678], [4.362, -9.036, 13.773], [0.028, -6.833, 13.899], [1.038, -2.71, 13.794], [4.225, -6.834, 13.751], [3.186, -10.942, 13.67], [-0.954, -4.395, 14.069], [0.03, -0.288, 14.235], [3.243, -4.303, 14.092], [2.236, -8.467, 14.137], [2.163, -6.203, 14.411], [3.277, -2.171, 14.248], [6.295, -6.289, 14.439], [5.288, -10.335, 14.491], [7.792, -13.721, 16.28], [9.89, -17.382, 16.122], [5.108, -14.107, 16.634], [7.58, -19.584, 16.593], [10.445, -20.409, 16.244], [6.424, -16.863, 16.124], [8.604, -22.721, 16.255], [4.181, -19.207, 16.602], [6.844, -12.908, 19.13], [8.205, -15.926, 18.765], [11.259, -16.25, 18.958], [6.379, -18.433, 19.051], [9.613, -18.845, 18.958], [5.165, -15.616, 19.05], [7.734, -21.55, 19.03], [10.664, -21.895, 19.07], [8.044, -14.096, 21.644], [9.377, -17.164, 21.644], [4.972, -13.585, 21.644], [7.64, -19.721, 21.644], [10.711, -20.232, 21.644], [6.306, -16.653, 21.644], [8.973, -22.789, 21.644], [4.568, -19.21, 21.644], [6.575, -12.903, 24.214], [7.909, -15.971, 24.214], [10.98, -16.483, 24.214], [6.171, -18.528, 24.214], [9.242, -19.039, 24.214], [4.838, -15.46, 24.214], [7.505, -21.596, 24.214], [10.576, -22.107, 24.214]]}, "work_of_adhesion_is_capped": "The calculated work to part is larger than the metal's own work of cohesion, so the work of adhesion is the latter. The work to part is the interface's, and a margin of under about 0.1 J/m² doesn't settle which would break first.", "run_times": ["search of a film's placings with PET-MAD (112 atoms): 111 s on 16 vCPUs (AMD EPYC).", "r²SCAN+rVV10 relaxation of a slab, 5 runs (32 to 112 atoms): 27 to 288 s each on 16 vCPUs (AMD EPYC)."]}